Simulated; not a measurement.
{"formula": "Zr3AuC", "space_group": "Cmcm", "property": "Mössbauer parameters", "of": {"nucleus": "197Au"}, "method": {"name": "r²SCAN", "program": "dft", "known_error": "Those of linear gold(I) were 11 to 38% too small, and those of square-planar gold(III) up to 1.9 mm/s off, most of all where the measured one is near zero."}, "notes": ["Spin–orbit coupling is left out, which can move the gradients at and beside Au. In our tests it moved some heavy elements' by next to nothing, and Bi's in Bi₂Se₃ by over half.", "The line was fitted to shifts from −1.47 to +2.45 mm/s, so one outside that range may be further off."], "structure": {"cell": {"a": 3.395, "b": 11.755, "c": 9.096}, "sites": [["Zr", "4c", 0, 0.051, 0.25], ["Zr", "8f", 0, 0.3741, 0.0529], ["Au", "4c", 0, 0.7491, 0.25], ["C", "4a", 0, 0, 0]], "relaxed_in": "r²SCAN", "starting_structure": "a calculated one from the Open Quantum Materials Database"}, "values": {"sites": {"Au": {"isomer_shift_mm_per_s": null, "quadrupole_splitting_mm_per_s": 3.17, "Vzz_1e21_V_per_m2": 28.0, "asymmetry": 0.64, "Vzz_axis": "along a"}}}, "ground_state": {"method": "r²SCAN", "program": "dft", "energy_above_hull_meV_per_atom": 0, "magnetic_order": "none"}, "notes_on_the_results": {"notes": ["The parameters are for atoms at rest. Velocities are for the γ ray of 77.3 keV. The splitting has the sign of eQVzz, for the ground level's tabulated quadrupole moment Q of +547 mb (Stone, IAEA, INDC(NDS)-0833, 2021).", "At Au the isomer shift comes out as +6.64 mm/s.", "By Löwdin's projections in the DFT code, Au's d orbitals hold 9.48 electrons, and dxy + dx²−y² − (dxz + dyz)/2 − dz² is −0.05, with z along the axis of Vzz. These counts move charge from anions to cations, so they compare only between sites with like neighbours, and to about 0.03 electron. A positive imbalance makes Vzz more positive, but uneven p orbitals, which aren't counted, often outweigh it.", "The isomer shift is against a source in Pt, from the density at the nucleus by a straight line that is fitted to the measured shifts of 12 sites. It misses those by nearly a fifth of their range, so the shift isn't given as a value."]}, "run_times": {"this_property": ["r²SCAN single point with electric field gradients (10 atoms, 2,304 k-points): 3.9 min on 4 vCPUs (Intel Xeon).", "r²SCAN single point with electric field gradients on a coarser k-mesh as a check (10 atoms, 1,152 k-points): 1.9 min on 4 vCPUs (Intel Xeon).", "r²SCAN single point (10 atoms, 576 k-points): 38 s on 4 vCPUs (AMD EPYC).", "Together these used 26 vCPU-minutes."]}}